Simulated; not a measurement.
{"material": "amorphous SiO₂/largely crystalline HfO₂ with an oxide layer of 50% Dy and 50% Po", "family": "dipole layers between amorphous silica and largely crystalline hafnia", "design": {"dopant": "Dy", "codopant": "Po", "share": 50}, "added_cations_1e14_per_cm2": {"Dy": 3.63, "Po": 3.63}, "method": "Learned potentials made this structure. NEP89 quenched the two films, and PET-MAD relaxed them, and then, with every mass set to 25 u, melted the middle of the stack at 5000 K, held it at 3200 K for 4.5 ps, cooled it to 1400 K in 9 ps and then to 100 K, and relaxed it. r²SCAN in our DFT code at 500 eV (PAW, Γ point, dipole correction) then relaxed it for up to 12 steps, towards 0.12 eV/Å. Atoms tagged 0 stayed where the potentials put them, and those tagged 2 moved as one body. The undoped stacks' and crystalline oxides' values were calculated beforehand in our DFT code, with the same PAW files. A threshold shift is the vacuum step of a blank, which is the same stack with a layer of HfO₂, less this stack's. The learned potential is poor for open 4f shells, so it melted Y in place of Dy, and only the DFT relaxation tells the two apart. There Dy is trivalent, with its 4f electrons held in the core, so their levels are left out of the gap.", "check_against_measurements": "This method missed its check: for six elements, differences between mean shifts were 0.32 V off, where 0.25 was allowed and predicting no change gives 0.44. That supports a large change's direction, and not its size. The other quantities are unchecked. Measured with Dy alone, in other stacks: about −0.25 V from a 1 nm cap, of which an unknown share reached the interface (Van Elshocht et al., Journal of Vacuum Science and Technology B 27, 209, 2009). No measured shift was compared for Po.", "limits": "There is no silicon channel, gate metal or fixed charge, and the layer was put at the interface by hand. The potentials have no explicit long-range electrostatics. PET-MAD's energies favour large dipoles more than r²SCAN's do, so it probably exaggerates differences between layers. The slab's free faces can set its gap. The melt's height is fixed by an assumed volume for each oxide, which the added thickness mostly repeats.", "note": "This is one small glass. Its step scatters from glass to glass by 0.6 to 1.2 V, depending on the layer, so only the mean of many is a prediction. A state's shares are as our DFT code divides it among the atoms, and another division would give other shares.", "caution": "Some of these results are doubtful; see the notes after them.", "zero_of_the_shifts": "The blank only adds HfO₂ to HfO₂, which should shift nothing, yet its vacuum step lies 0.26 ± 0.05 V from that of the stack with no layer, for an unknown cause. So the zero of these shifts is unsure by about that much, and those from the blank were mostly more negative than the measured ones.", "threshold_shift_of_all_cells_V": {"mean": -0.681, "standard_error": 0.073, "cells": 126, "mean_from_the_stack_with_no_layer": -0.402}, "r2SCAN": {"vacuum_step_hafnia_less_silica_eV": -0.551, "slab_gap_eV": 3.452, "highest_filled_state_shares": {"Si": 0.0, "O": 0.95, "Hf": 0.04, "Po": 0.0, "Dy": 0.0}, "lowest_empty_state_shares": {"Si": 0.01, "O": 0.53, "Hf": 0.04, "Po": 0.41, "Dy": 0.02}, "threshold_shift_V": -1.228, "largest_force_left_eV_per_angstrom": 0.077, "dopants": {"Dy": {"effective_coordination_number": 5.77, "oxygen_bond_angstrom": 2.286, "share_of_its_oxygens_on_Si": 0.24, "share_of_its_oxygens_on_Hf": 0.71}, "Po": {"effective_coordination_number": 3.84, "oxygen_bond_angstrom": 2.102, "share_of_its_oxygens_on_Si": 0.2, "share_of_its_oxygens_on_Hf": 0.53}}, "Si_O_Si_bridges": 44, "oxygens_on_one_Si": 8, "O_O_bonds": 0}, "structure_from_the_learned_potentials": {"cell_angstrom": [10.5, 10.5, 29.0], "elements": "Si O O Si O O O O O O O O O O Si O O O O Si O Si O Si O O O Si O O Si O Si Si O O O O O Si O O Si Si Si Si Si O O O O O O Si Si O O O Si Si Si Si O O O O O O Si Si O O O O O Hf O O Hf Hf O O O Hf Hf O Hf O Hf O O Hf O O O O O O O O O O Hf Hf O Hf O Hf Hf Hf O O Hf O O O O O O O O Hf O O O O O O Hf O O Hf O Hf Hf O Hf O Hf Hf Hf O O O O O Po Dy Dy Po O Po O O O O O Po Dy O Dy O O O O O", "tags": "0110000011001011011111110101001001100110111010111110011011000011000001101222211212122212221112222212212111211111211122111211212112221111222121221111111111111111111111", "positions_angstrom": [[5.218, 5.362, 7.78], [1.045, 8.053, 9.557], [7.967, 3.742, 8.975], [4.324, 3.213, 5.891], [1.137, 1.319, 5.707], [6.629, 0.207, 5.909], [0.399, 10.289, 7.861], [4.559, 6.758, 7.221], [1.863, 5.511, 8.773], [4.027, 4.058, 16.379], [2.836, 3.386, 5.249], [2.194, 7.564, 6.437], [9.416, 7.814, 11.773], [7.838, 1.337, 8.026], [1.577, 3.888, 8.864], [9.059, 5.93, 9.907], [4.456, 1.588, 6.02], [9.147, 9.291, 9.632], [5.671, 7.053, 11.479], [9.935, 1.486, 11.755], [5.399, 5.555, 9.335], [4.144, 10.056, 9.178], [3.004, 0.596, 9.705], [5.361, 2.826, 11.588], [0.028, 6.51, 5.288], [3.053, 4.175, 13.796], [10.154, 7.907, 7.442], [9.7, 6.278, 11.363], [5.563, 3.87, 5.015], [4.366, 4.037, 7.313], [2.582, 1.792, 10.733], [4.326, 9.26, 6.068], [7.028, 4.199, 5.717], [9.241, 4.706, 8.842], [9.247, 5.438, 12.652], [3.38, 8.829, 8.433], [7.637, 2.713, 5.925], [4.965, 9.433, 10.4], [3.932, 1.935, 11.687], [1.472, 2.885, 5.985], [3.282, 6.555, 10.652], [7.261, 9.226, 11.537], [5.716, 8.689, 11.628], [0.607, 7.782, 6.118], [1.78, 6.633, 9.99], [0.201, 0.11, 6.239], [8.842, 9.221, 11.24], [4.965, 4.419, 11.508], [1.089, 1.561, 11.388], [9.632, 10.384, 12.029], [5.061, 9.141, 13.018], [1.792, 2.91, 7.577], [9.182, 0.542, 5.928], [4.784, 5.874, 10.793], [7.736, 2.207, 9.452], [9.522, 5.233, 7.338], [6.299, 2.287, 10.303], [2.516, 3.247, 10.005], [10.381, 8.952, 8.674], [7.81, 1.194, 6.425], [5.103, 0.162, 6.461], [3.623, 8.076, 7.007], [0.019, 3.805, 9.286], [8.943, 1.762, 10.452], [5.194, 0.178, 8.069], [0.514, 9.245, 5.404], [6.644, 5.122, 7.012], [0.252, 3.848, 5.512], [9.777, 5.136, 5.751], [3.096, 3.415, 15.231], [0.826, 6.054, 11.2], [8.309, 4.967, 5.029], [5.372, 1.971, 18.266], [5.446, 8.399, 22.161], [5.447, 5.68, 21.976], [1.949, 6.935, 23.558], [1.948, 5.681, 21.976], [3.634, 9.72, 15.184], [8.853, 5.588, 19.832], [5.444, 1.679, 23.549], [7.234, 9.708, 20.258], [3.694, 0.386, 23.914], [3.652, 9.701, 20.294], [7.195, 9.517, 22.446], [0.196, 4.272, 22.464], [1.943, 3.154, 22.167], [3.639, 8.346, 18.582], [7.192, 2.826, 23.984], [8.943, 1.679, 23.552], [8.946, 3.158, 22.171], [9.14, 2.055, 16.35], [2.457, 0.421, 16.329], [0.206, 4.89, 20.378], [7.195, 8.081, 23.98], [1.939, 0.431, 21.963], [8.95, 5.686, 21.982], [8.942, 0.432, 21.963], [1.948, 8.401, 22.16], [3.746, 4.449, 20.291], [0.194, 2.826, 23.985], [5.444, 0.428, 21.962], [2.321, 2.0, 17.622], [3.696, 4.269, 22.456], [1.881, 0.54, 19.768], [0.12, 1.6, 19.246], [5.453, 5.9, 19.865], [3.697, 8.083, 23.979], [3.724, 3.226, 18.52], [5.775, 5.421, 16.341], [7.091, 3.218, 18.411], [7.188, 6.898, 19.894], [6.98, 5.111, 14.422], [5.447, 6.933, 23.559], [3.75, 6.996, 20.104], [5.212, 6.995, 17.986], [3.539, 1.738, 19.952], [7.192, 0.385, 23.919], [3.699, 5.638, 23.931], [9.388, 7.061, 18.552], [7.367, 6.792, 16.428], [7.08, 0.804, 14.991], [3.697, 9.518, 22.442], [1.674, 6.659, 14.234], [1.986, 4.482, 18.356], [7.197, 5.638, 23.936], [5.312, 9.601, 18.313], [8.947, 8.404, 22.168], [0.225, 9.807, 20.361], [9.01, 0.352, 19.801], [5.446, 3.153, 22.165], [0.204, 5.639, 23.939], [1.942, 1.679, 23.551], [7.133, 4.394, 20.29], [5.443, 0.518, 19.729], [3.295, 7.728, 14.857], [8.942, 4.16, 18.395], [0.198, 9.52, 22.444], [0.191, 0.384, 23.92], [8.949, 6.936, 23.565], [2.048, 5.708, 19.92], [7.196, 4.272, 22.461], [7.46, 1.658, 19.638], [3.694, 2.827, 23.98], [0.201, 8.082, 23.978], [8.63, 10.104, 17.873], [9.541, 2.361, 13.037], [9.085, 0.068, 15.883], [7.812, 2.926, 14.503], [7.216, 8.265, 18.237], [8.371, 6.543, 14.552], [9.998, 8.289, 16.061], [0.979, 4.786, 13.806], [3.474, 1.83, 15.091], [2.339, 9.953, 18.108], [4.75, 6.561, 15.055], [6.886, 3.666, 16.446], [6.077, 2.428, 12.985], [0.484, 6.957, 17.163], [0.279, 3.1, 17.589], [1.451, 3.656, 15.586], [5.152, 0.583, 14.064], [0.665, 0.392, 15.728], [2.665, 7.715, 16.706], [5.485, 4.548, 18.352], [9.784, 5.222, 15.276], [1.573, 7.406, 18.944]]}, "structure_after_r2SCAN": {"cell_angstrom": [10.5, 10.5, 29.0], "elements": "Si O O Si O O O O O O O O O O Si O O O O Si O Si O Si O O O Si O O Si O Si Si O O O O O Si O O Si Si Si Si Si O O O O O O Si Si O O O Si Si Si Si O O O O O O Si Si O O O O O Hf O O Hf Hf O O O Hf Hf O Hf O Hf O O Hf O O O O O O O O O O Hf Hf O Hf O Hf Hf Hf O O Hf O O O O O O O O Hf O O O O O O Hf O O Hf O Hf Hf O Hf O Hf Hf Hf O O O O O Po Dy Dy Po O Po O O O O O Po Dy O Dy O O O O O", "tags": "0110000011001011011111110101001001100110111010111110011011000011000001101222211212122212221112222212212111211111211122111211212112221111222121221111111111111111111111", "positions_angstrom": [[5.218, 5.362, 7.78], [1.069, 8.068, 9.538], [7.989, 3.743, 8.989], [4.324, 3.213, 5.891], [1.137, 1.319, 5.707], [6.629, 0.207, 5.909], [0.399, 10.289, 7.861], [4.559, 6.758, 7.221], [1.905, 5.516, 8.73], [4.107, 3.951, 16.054], [2.836, 3.386, 5.249], [2.194, 7.564, 6.437], [9.44, 7.788, 11.749], [7.838, 1.337, 8.026], [1.594, 3.9, 8.854], [9.079, 5.99, 9.816], [4.456, 1.588, 6.02], [9.137, 9.272, 9.624], [5.748, 6.993, 11.402], [9.981, 1.449, 11.692], [5.429, 5.519, 9.32], [4.16, 10.045, 9.165], [3.014, 0.58, 9.659], [5.373, 2.791, 11.532], [0.028, 6.51, 5.288], [3.072, 4.034, 13.49], [10.154, 7.907, 7.442], [9.737, 6.271, 11.27], [5.563, 3.87, 5.015], [4.366, 4.037, 7.313], [2.607, 1.776, 10.683], [4.326, 9.26, 6.068], [7.028, 4.199, 5.717], [9.253, 4.709, 8.831], [9.293, 5.339, 12.476], [3.38, 8.829, 8.433], [7.637, 2.713, 5.925], [5.007, 9.41, 10.365], [3.961, 1.889, 11.619], [1.472, 2.885, 5.985], [3.324, 6.551, 10.62], [7.266, 9.194, 11.565], [5.731, 8.614, 11.572], [0.607, 7.782, 6.118], [1.825, 6.646, 9.94], [0.201, 0.11, 6.239], [8.846, 9.193, 11.233], [4.982, 4.38, 11.469], [1.119, 1.5, 11.31], [9.644, 10.359, 12.004], [4.987, 8.973, 12.94], [1.792, 2.91, 7.577], [9.182, 0.542, 5.928], [4.811, 5.83, 10.768], [7.749, 2.201, 9.437], [9.522, 5.233, 7.338], [6.303, 2.264, 10.244], [2.528, 3.247, 9.991], [10.381, 8.952, 8.674], [7.81, 1.194, 6.425], [5.103, 0.162, 6.461], [3.623, 8.076, 7.007], [0.041, 3.832, 9.3], [8.962, 1.729, 10.415], [5.194, 0.178, 8.069], [0.514, 9.245, 5.404], [6.644, 5.122, 7.012], [0.252, 3.848, 5.512], [9.777, 5.136, 5.751], [3.145, 3.307, 14.936], [0.861, 6.05, 11.12], [8.309, 4.967, 5.029], [5.477, 1.77, 17.939], [5.56, 8.157, 21.82], [5.561, 5.438, 21.636], [2.063, 6.692, 23.218], [2.062, 5.439, 21.636], [3.739, 9.621, 15.039], [8.97, 5.382, 19.502], [5.558, 1.437, 23.209], [7.346, 9.482, 19.918], [3.808, 0.144, 23.574], [3.757, 9.49, 19.949], [7.309, 9.275, 22.106], [0.31, 4.03, 22.123], [2.057, 2.912, 21.827], [3.743, 8.146, 18.239], [7.306, 2.584, 23.643], [9.057, 1.437, 23.212], [9.059, 2.915, 21.831], [9.136, 1.903, 16.17], [2.486, 0.306, 16.061], [0.322, 4.663, 20.014], [7.309, 7.839, 23.64], [2.053, 0.189, 21.622], [9.064, 5.443, 21.642], [9.056, 0.19, 21.623], [2.062, 8.159, 21.819], [3.844, 4.242, 19.971], [0.307, 2.584, 23.645], [5.558, 0.186, 21.622], [2.399, 1.831, 17.373], [3.809, 4.027, 22.116], [1.985, 0.327, 19.456], [0.215, 1.4, 18.938], [5.563, 5.692, 19.556], [3.811, 7.841, 23.638], [3.836, 3.03, 18.237], [5.818, 5.298, 16.08], [7.2, 3.014, 18.111], [7.3, 6.674, 19.575], [7.077, 4.99, 14.152], [5.56, 6.691, 23.218], [3.868, 6.793, 19.756], [5.336, 6.789, 17.658], [3.663, 1.528, 19.642], [7.306, 0.142, 23.579], [3.813, 5.396, 23.591], [9.516, 6.847, 18.213], [7.476, 6.649, 16.173], [7.157, 0.652, 14.753], [3.81, 9.275, 22.102], [1.801, 6.548, 13.973], [2.112, 4.325, 18.023], [7.311, 5.396, 23.596], [5.423, 9.399, 17.984], [9.061, 8.162, 21.828], [0.34, 9.587, 20.016], [9.127, 0.142, 19.484], [5.56, 2.911, 21.824], [0.318, 5.396, 23.599], [2.056, 1.437, 23.21], [7.248, 4.171, 19.951], [5.55, 0.306, 19.402], [3.449, 7.643, 14.534], [9.033, 3.982, 18.059], [0.311, 9.277, 22.104], [0.305, 0.142, 23.579], [9.063, 6.694, 23.224], [2.156, 5.528, 19.591], [7.309, 4.029, 22.121], [7.562, 1.438, 19.314], [3.807, 2.585, 23.64], [0.314, 7.84, 23.638], [8.741, 9.892, 17.564], [9.65, 2.345, 12.964], [9.152, -0.057, 15.614], [7.858, 2.814, 14.328], [7.319, 8.084, 17.964], [8.432, 6.419, 14.352], [10.164, 8.163, 15.752], [1.036, 4.704, 13.595], [3.517, 1.718, 14.827], [2.411, 9.754, 17.777], [4.886, 6.462, 14.733], [6.945, 3.555, 16.173], [6.106, 2.361, 12.897], [0.607, 6.806, 16.852], [0.367, 2.936, 17.328], [1.516, 3.54, 15.335], [5.206, 0.475, 13.923], [0.701, 0.362, 15.437], [2.833, 7.502, 16.384], [5.567, 4.338, 18.059], [9.879, 5.148, 15.072], [1.68, 7.238, 18.626]]}, "notes_on_the_results": {"known_limit": "Where our DFT code holds a lanthanide's 4f shell in the core, it uses pslibrary's PAW files with an added f projector. That projector was set by agreement with VASP, so a repeat in VASP isn't wholly independent. "}, "run_times": ["melt and quench of 2 cells with the learned potential PET-MAD, 64 runs (166 atoms): 2,064 to 7,037 s each on 4 vCPUs (AMD EPYC, Intel Xeon).", "r²SCAN relaxation in our DFT code, 128 runs (166 atoms): 518 to 2,985 s each on 16 vCPUs (AMD EPYC, Intel Xeon).", "HSE06 single point in our DFT code, 4 runs (166 atoms): 875 to 1,582 s each on 16 vCPUs (AMD EPYC, Intel Xeon)."]}